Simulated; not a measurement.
{"material": "amorphous SiO₂/largely crystalline HfO₂ with an oxide layer of 50% Sn and 50% Zr", "family": "dipole layers between amorphous silica and largely crystalline hafnia", "design": {"dopant": "Zr", "codopant": "Sn", "share": 50}, "added_cations_1e14_per_cm2": {"Sn": 3.63, "Zr": 3.63}, "method": "Learned potentials made this structure. NEP89 quenched the two films, and PET-MAD relaxed them, and then, with every mass set to 25 u, melted the middle of the stack at 5000 K, held it at 3200 K for 4.5 ps, cooled it to 1400 K in 9 ps and then to 100 K, and relaxed it. r²SCAN at 500 eV (PAW, Γ point, dipole correction) then relaxed it for up to 12 steps, towards 0.12 eV/Å. Atoms tagged 0 stayed where the potentials put them, and those tagged 2 moved as one body. The undoped stacks' and crystalline oxides' values were calculated beforehand in the DFT code, with the same PAW files. A threshold shift is the vacuum step of a blank, which is the same stack with a layer of HfO₂, less this stack's.", "check_against_measurements": "This method missed its check: for six elements, differences between mean shifts were 0.32 V off, where 0.25 was allowed and predicting no change gives 0.44. That supports a large change's direction, and not its size. The other quantities are unchecked. No measured shift was compared for Sn. No measured shift was compared for Zr.", "limits": "There is no silicon channel, gate metal or fixed charge, and the layer was put at the interface by hand. The potentials have no explicit long-range electrostatics. PET-MAD's energies favour large dipoles more than r²SCAN's do, so it probably exaggerates differences between layers. The slab's free faces can set its gap. The melt's height is fixed by an assumed volume for each oxide, which the added thickness mostly repeats.", "note": "This is one small glass. Its step scatters from glass to glass by 0.6 to 1.2 V, depending on the layer, so only the mean of many is a prediction. A state's shares are as the DFT code divides it among the atoms, and another division would give other shares.", "zero_of_the_shifts": "The blank only adds HfO₂ to HfO₂, which should shift nothing, yet its vacuum step lies 0.26 ± 0.05 V from that of the stack with no layer, for an unknown cause. So the zero of these shifts is unsure by about that much, and those from the blank were mostly more negative than the measured ones. This layer's mean shift is negative from the blank and positive from the stack with no layer, so the calculation doesn't show which way it moves a threshold.", "threshold_shift_of_all_cells_V": {"mean": -0.092, "standard_error": 0.066, "cells": 121, "mean_from_the_stack_with_no_layer": 0.193}, "r2SCAN": {"vacuum_step_hafnia_less_silica_eV": -1.407, "slab_gap_eV": 3.413, "highest_filled_state_shares": {"Si": 0.0, "O": 0.92, "Hf": 0.07, "Sn": 0.01, "Zr": 0.0}, "lowest_empty_state_shares": {"Si": 0.05, "O": 0.57, "Hf": 0.06, "Sn": 0.31, "Zr": 0.02}, "threshold_shift_V": -0.209, "largest_force_left_eV_per_angstrom": 0.053, "dopants": {"Sn": {"effective_coordination_number": 4.62, "oxygen_bond_angstrom": 1.994, "share_of_its_oxygens_on_Si": 0.5, "share_of_its_oxygens_on_Hf": 0.44}, "Zr": {"effective_coordination_number": 5.25, "oxygen_bond_angstrom": 2.076, "share_of_its_oxygens_on_Si": 0.24, "share_of_its_oxygens_on_Hf": 0.65}}, "Si_O_Si_bridges": 41, "oxygens_on_one_Si": 14, "O_O_bonds": 0}, "structure_from_the_learned_potentials": {"cell_angstrom": [10.5, 10.5, 29.0], "elements": "Si O Si O O O O O O Si O O O O Si Si O Si O Si O O O O Si O Si Si O O Si O O Si Si Si O O O Si O Si O O O Si Si Si Si O O O O O O O O O O O Si Si O O Si O O Si O O O O Hf O O O O O O O O O O O Hf Hf Hf O Hf O O O O O Hf Hf O O Hf O Hf O O O Hf O O O O Hf Hf O O Hf O O O O Hf Hf O O Hf Hf O O Hf O O Hf O O O Hf Hf O O O Hf O Hf O Hf O Sn Sn O O O Sn O O O O O O Zr O Sn O Zr O O O O Zr O Zr", "tags": "111010101100101011100001100001100000100110101101111001101110001000011100111121222112111212221112212122221211222122212111211211122111122112212222111111111111111111111111", "positions_angstrom": [[3.863, 9.194, 14.196], [10.366, 1.02, 10.29], [2.695, 8.992, 11.514], [9.895, 1.526, 6.144], [6.34, 2.454, 11.933], [2.95, 8.216, 5.422], [3.842, 8.679, 12.643], [3.954, 6.67, 8.847], [7.599, 4.43, 13.096], [8.56, 10.469, 14.09], [7.539, 0.433, 5.375], [5.524, 9.154, 5.347], [1.506, 7.9, 11.705], [8.316, 4.594, 7.787], [9.995, 1.489, 11.821], [4.426, 3.384, 8.67], [4.909, 4.371, 12.891], [7.158, 4.879, 8.892], [2.068, 2.32, 10.35], [0.412, 2.685, 6.687], [1.203, 8.597, 7.333], [1.874, 0.763, 8.311], [1.94, 2.366, 6.27], [5.088, 10.191, 14.554], [7.676, 7.668, 13.608], [10.326, 4.081, 6.122], [7.068, 9.426, 5.817], [8.041, 10.284, 8.417], [0.317, 2.795, 8.316], [5.394, 8.532, 10.091], [2.264, 1.618, 11.809], [9.375, 7.399, 7.367], [2.1, 6.208, 6.916], [9.219, 7.242, 5.75], [4.06, 9.236, 6.076], [2.875, 1.327, 7.121], [7.897, 1.284, 14.869], [3.12, 4.274, 8.341], [8.546, 5.795, 5.425], [7.602, 3.499, 11.771], [2.51, 9.997, 14.467], [1.636, 7.568, 6.143], [9.262, 0.338, 12.684], [5.764, 4.244, 8.316], [7.477, 4.267, 10.354], [4.826, 3.099, 11.883], [8.265, 1.59, 6.252], [4.201, 8.244, 9.086], [0.7, 6.948, 10.64], [4.53, 3.244, 10.292], [7.8, 9.827, 9.943], [0.289, 7.352, 5.217], [3.415, 0.221, 6.078], [7.507, 7.27, 12.066], [2.97, 8.867, 9.924], [9.588, 9.929, 8.081], [7.122, 6.488, 9.056], [2.162, 5.838, 13.832], [9.004, 2.729, 11.742], [7.849, 1.303, 7.831], [10.303, 8.498, 8.131], [2.657, 5.803, 8.391], [1.552, 6.06, 9.574], [7.112, 9.356, 7.449], [8.732, 4.411, 6.244], [4.313, 8.902, 7.628], [8.168, 8.371, 5.216], [0.988, 1.704, 9.308], [2.259, 0.018, 11.689], [10.3, 7.952, 9.685], [4.19, 2.051, 7.767], [7.878, 3.098, 5.751], [2.409, 1.93, 19.666], [0.502, 1.793, 15.472], [6.826, 6.269, 17.696], [7.902, 3.126, 19.532], [0.712, 4.233, 23.783], [4.013, 7.919, 15.28], [4.214, 4.234, 23.784], [0.713, 9.482, 23.784], [9.465, 1.824, 21.774], [4.282, 1.18, 20.008], [4.206, 6.14, 20.146], [7.714, 9.481, 23.783], [7.79, 9.838, 18.305], [6.162, 4.641, 14.453], [6.009, 6.934, 19.572], [4.215, 9.482, 23.784], [2.466, 7.227, 19.633], [5.964, 9.799, 21.964], [5.962, 1.826, 21.774], [9.465, 9.799, 21.963], [9.608, 5.662, 18.138], [0.655, 3.158, 19.7], [9.36, 2.897, 15.541], [2.463, 8.332, 23.354], [4.21, 7.042, 23.721], [9.18, 7.293, 14.171], [9.465, 3.082, 23.356], [7.705, 5.766, 20.075], [4.214, 5.667, 22.254], [7.716, 4.233, 23.784], [7.716, 7.04, 23.724], [4.215, 1.792, 23.731], [9.382, 7.071, 19.582], [2.464, 4.551, 21.965], [6.877, 9.201, 16.572], [2.654, 9.082, 19.141], [9.465, 4.546, 21.961], [5.964, 3.082, 23.357], [9.465, 8.331, 23.355], [7.654, 0.613, 20.084], [0.714, 7.04, 23.728], [4.216, 0.42, 22.258], [2.458, 7.078, 21.77], [5.732, 3.556, 18.264], [0.715, 1.791, 23.73], [4.919, 7.873, 18.195], [7.858, 4.53, 18.001], [0.829, 9.733, 18.664], [2.466, 1.829, 21.776], [4.694, 5.41, 15.962], [9.543, 1.957, 19.573], [2.464, 3.084, 23.358], [0.698, 0.642, 20.213], [0.82, 5.783, 20.054], [0.965, 4.612, 18.272], [5.965, 4.55, 21.966], [5.965, 7.075, 21.772], [6.114, 1.976, 19.562], [9.41, 8.402, 17.829], [9.705, 3.251, 17.536], [6.439, 0.912, 17.822], [7.715, 0.417, 22.256], [0.714, 5.669, 22.254], [1.818, 0.99, 18.02], [2.96, 3.573, 18.694], [7.714, 1.79, 23.726], [0.716, 0.419, 22.257], [0.611, 6.644, 15.596], [7.716, 5.666, 22.254], [9.467, 7.075, 21.772], [5.964, 8.332, 23.354], [2.465, 9.803, 21.967], [0.19, 5.882, 13.617], [5.749, 7.507, 16.42], [2.234, 4.272, 16.4], [5.536, 2.916, 15.319], [2.097, 6.358, 17.844], [7.212, 7.972, 10.285], [1.19, 9.324, 16.697], [10.334, 6.02, 11.651], [0.869, 1.95, 12.578], [6.616, 6.83, 14.59], [7.589, 8.338, 19.628], [9.481, 0.448, 18.223], [5.838, 0.968, 15.82], [3.872, 1.512, 16.458], [10.117, 8.256, 15.961], [7.504, 9.272, 13.77], [2.662, 6.152, 15.696], [3.636, 2.133, 12.474], [10.069, 4.224, 14.388], [0.458, 8.242, 19.941], [9.645, 9.928, 15.131], [4.12, 3.541, 16.943], [7.691, 4.153, 16.02], [1.941, 0.656, 16.0]]}, "structure_after_r2SCAN": {"cell_angstrom": [10.5, 10.5, 29.0], "elements": "Si O Si O O O O O O Si O O O O Si Si O Si O Si O O O O Si O Si Si O O Si O O Si Si Si O O O Si O Si O O O Si Si Si Si O O O O O O O O O O O Si Si O O Si O O Si O O O O Hf O O O O O O O O O O O Hf Hf Hf O Hf O O O O O Hf Hf O O Hf O Hf O O O Hf O O O O Hf Hf O O Hf O O O O Hf Hf O O Hf Hf O O Hf O O Hf O O O Hf Hf O O O Hf O Hf O Hf O Sn Sn O O O Sn O O O O O O Zr O Sn O Zr O O O O Zr O Zr", "tags": "111010101100101011100001100001100000100110101101111001101110001000011100111121222112111212221112212122221211222122212111211211122111122112212222111111111111111111111111", "positions_angstrom": [[3.77, 9.141, 14.021], [10.36, 1.031, 10.242], [2.595, 8.957, 11.425], [9.895, 1.526, 6.144], [6.378, 2.462, 11.897], [2.95, 8.216, 5.422], [3.768, 8.585, 12.494], [3.954, 6.67, 8.847], [7.595, 4.479, 13.03], [8.451, 10.445, 13.891], [7.539, 0.433, 5.375], [5.524, 9.154, 5.347], [1.385, 7.903, 11.682], [8.316, 4.594, 7.787], [9.988, 1.526, 11.754], [4.426, 3.384, 8.67], [4.878, 4.37, 12.779], [7.142, 4.909, 8.855], [2.063, 2.348, 10.334], [0.412, 2.685, 6.687], [1.203, 8.597, 7.333], [1.874, 0.763, 8.311], [1.94, 2.366, 6.27], [4.999, 10.13, 14.342], [7.584, 7.639, 13.434], [10.326, 4.081, 6.122], [7.068, 9.426, 5.817], [8.041, 10.284, 8.417], [0.317, 2.795, 8.316], [5.32, 8.594, 10.087], [2.27, 1.597, 11.765], [9.375, 7.399, 7.367], [2.1, 6.208, 6.916], [9.219, 7.242, 5.75], [4.06, 9.236, 6.076], [2.875, 1.327, 7.121], [7.776, 1.239, 14.686], [3.12, 4.274, 8.341], [8.546, 5.795, 5.425], [7.617, 3.54, 11.716], [2.408, 9.943, 14.254], [1.636, 7.568, 6.143], [9.176, 0.379, 12.526], [5.764, 4.244, 8.316], [7.467, 4.329, 10.323], [4.839, 3.056, 11.841], [8.265, 1.59, 6.252], [4.15, 8.246, 9.072], [0.643, 6.923, 10.593], [4.539, 3.18, 10.264], [7.775, 9.832, 9.936], [0.289, 7.352, 5.217], [3.415, 0.221, 6.078], [7.414, 7.18, 11.914], [2.848, 8.794, 9.841], [9.588, 9.929, 8.081], [7.05, 6.522, 8.942], [2.065, 5.738, 13.634], [9.047, 2.812, 11.682], [7.849, 1.303, 7.831], [10.303, 8.498, 8.131], [2.657, 5.803, 8.391], [1.537, 6.056, 9.555], [7.112, 9.356, 7.449], [8.732, 4.411, 6.244], [4.313, 8.902, 7.628], [8.168, 8.371, 5.216], [0.996, 1.714, 9.294], [2.251, 0.008, 11.569], [10.261, 7.948, 9.666], [4.19, 2.051, 7.767], [7.878, 3.098, 5.751], [2.307, 1.928, 19.412], [0.329, 1.73, 15.305], [6.692, 6.269, 17.461], [7.783, 3.119, 19.331], [0.603, 4.247, 23.517], [3.91, 7.877, 15.108], [4.104, 4.248, 23.517], [0.604, 9.496, 23.518], [9.356, 1.838, 21.508], [4.173, 1.17, 19.751], [4.104, 6.155, 19.878], [7.604, 9.495, 23.517], [7.684, 9.837, 18.07], [6.107, 4.646, 14.344], [5.905, 6.97, 19.334], [4.106, 9.496, 23.517], [2.36, 7.219, 19.375], [5.855, 9.813, 21.698], [5.853, 1.84, 21.508], [9.356, 9.813, 21.697], [9.509, 5.649, 17.89], [0.555, 3.153, 19.464], [9.214, 2.841, 15.386], [2.354, 8.346, 23.088], [4.101, 7.056, 23.455], [9.071, 7.246, 14.015], [9.355, 3.096, 23.09], [7.591, 5.765, 19.8], [4.105, 5.681, 21.987], [7.607, 4.246, 23.518], [7.607, 7.054, 23.458], [4.106, 1.806, 23.464], [9.281, 7.072, 19.318], [2.354, 4.565, 21.699], [6.778, 9.231, 16.315], [2.557, 9.077, 18.882], [9.356, 4.56, 21.695], [5.855, 3.096, 23.091], [9.356, 8.345, 23.088], [7.549, 0.607, 19.825], [0.605, 7.054, 23.461], [4.106, 0.434, 21.992], [2.349, 7.092, 21.504], [5.61, 3.555, 18.061], [0.606, 1.805, 23.463], [4.874, 7.982, 17.984], [7.743, 4.532, 17.829], [0.742, 9.732, 18.42], [2.356, 1.843, 21.509], [4.598, 5.369, 15.774], [9.437, 1.957, 19.305], [2.355, 3.098, 23.092], [0.588, 0.646, 19.945], [0.724, 5.78, 19.791], [0.87, 4.591, 18.044], [5.856, 4.563, 21.699], [5.856, 7.089, 21.506], [6.005, 1.974, 19.319], [9.268, 8.368, 17.57], [9.559, 3.206, 17.37], [6.345, 0.918, 17.585], [7.606, 0.431, 21.99], [0.604, 5.683, 21.988], [1.725, 0.986, 17.763], [2.856, 3.575, 18.472], [7.605, 1.804, 23.46], [0.606, 0.433, 21.991], [0.548, 6.644, 15.377], [7.607, 5.68, 21.988], [9.358, 7.088, 21.506], [5.855, 8.346, 23.087], [2.356, 9.817, 21.7], [0.084, 5.81, 13.484], [5.659, 7.546, 16.214], [2.138, 4.215, 16.169], [5.46, 2.891, 15.131], [2.016, 6.339, 17.589], [7.13, 7.989, 10.184], [1.083, 9.312, 16.458], [10.251, 5.961, 11.542], [0.872, 1.909, 12.541], [6.508, 6.846, 14.423], [7.506, 8.341, 19.4], [9.369, 0.428, 17.964], [5.733, 0.928, 15.602], [3.765, 1.476, 16.197], [10.028, 8.233, 15.738], [7.418, 9.25, 13.513], [2.589, 6.098, 15.477], [3.655, 2.08, 12.435], [10.003, 4.169, 14.297], [0.357, 8.231, 19.67], [9.551, 9.88, 14.893], [4.02, 3.504, 16.715], [7.584, 4.133, 15.855], [1.833, 0.648, 15.752]]}, "run_times": ["melt and quench of 2 cells with the learned potential PET-MAD, 64 runs (168 atoms): 2,034 to 7,077 s each on 4 vCPUs (AMD EPYC, Intel Xeon).", "r²SCAN relaxation, 127 runs (168 atoms): 129 to 1,223 s each on 16 vCPUs (AMD EPYC, Intel Xeon).", "HSE06 single point, 4 runs (168 atoms): 592 to 696 s each on 16 vCPUs (AMD EPYC, Intel Xeon)."]}